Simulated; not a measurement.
{"formula": "RbCoF3", "space_group": "Pm-3m", "property": "the optical frequencies, with the atoms that move in each", "method": {"name": "lattice dynamics at Γ, starting from the crystal as relaxed in revPBE+D3", "program": "our DFT code", "in_general": "The harmonic frequencies at the zone centre of the primitive cell are calculated in the ground state's own method and magnetic order, for a metal or an insulator. They leave out the longitudinal shift, anharmonicity and the rest of the zone, so they can't show that a crystal is stable. Against 15 or more crystals' measurements, r²SCAN's and HSE06's highest frequency was typically 2 or 3% off, more if soft. Our DFT code gives the force constants, or VASP the forces on displaced atoms, from which our own scripts take them. The scripts impose the crystal's symmetry and the acoustic sum rule, and find the modes."}, "values": {"lowest_optical_vibration_at_Γ_in_cm⁻¹": null, "highest_vibration_at_Γ_without_the_longitudinal_shift_in_cm⁻¹": null}, "structure": {"cell": {"a": 4.185}, "sites": [["Rb", "1a", 0, 0, 0], ["Co", "1b", 0.5, 0.5, 0.5], ["F", "3c", 0, 0.5, 0.5]], "relaxed_in": "revPBE+D3", "starting_structure": "a calculated one from the Materials Cloud three-dimensional crystals database, as copied in the data set Massive Atomic Diversity"}, "notes_on_the_results": {"notes": ["Optical vibrations: no result. This run in revPBE+D3, on its own k-mesh, didn't regain the gap that the ground state's run has."]}, "run_times": {"this_calculation": ["Our DFT code, revPBE+D3 DFPT Γ-point phonons with their ground state, stopped by an error (10 atoms, 196 k-points, spin-polarised): 4 s on 16 vCPUs (AMD EPYC)."]}}